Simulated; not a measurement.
{"material": "amorphous SiO₂/largely crystalline HfO₂ with an oxide layer of 50% Mg and 50% Sr", "family": "dipole layers between amorphous silica and largely crystalline hafnia", "design": {"dopant": "Mg", "codopant": "Sr", "share": 50}, "added_cations_1e14_per_cm2": {"Mg": 3.63, "Sr": 3.63}, "method": "Learned potentials made this structure. NEP89 quenched the two films, and PET-MAD relaxed them, and then, with every mass set to 25 u, melted the middle of the stack at 5000 K, held it at 3200 K for 4.5 ps, cooled it to 1400 K in 9 ps and then to 100 K, and relaxed it. r²SCAN at 500 eV (PAW, Γ point, dipole correction) then relaxed it for up to 12 steps, towards 0.12 eV/Å. Atoms tagged 0 stayed where the potentials put them, and those tagged 2 moved as one body. The undoped stacks' and crystalline oxides' values were calculated beforehand in the DFT code, with the same PAW files. A threshold shift is the vacuum step of a blank, which is the same stack with a layer of HfO₂, less this stack's.", "check_against_measurements": "This method missed its check: for six elements, differences between mean shifts were 0.32 V off, where 0.25 was allowed and predicting no change gives 0.44. That supports a large change's direction, and not its size. The other quantities are unchecked. Measured with Sr alone, in other stacks: the most negative of five caps of unknown dose (Kirsch et al., Applied Physics Letters, 2008), whose shifts were 0.25 to 0.6 V in size (Sivasubramani et al., VLSI Symposium 2007).", "limits": "There is no silicon channel, gate metal or fixed charge, and the layer was put at the interface by hand. The potentials have no explicit long-range electrostatics. PET-MAD's energies favour large dipoles more than r²SCAN's do, so it probably exaggerates differences between layers. The slab's free faces can set its gap. The melt's height is fixed by an assumed volume for each oxide, which the added thickness mostly repeats.", "note": "This is one small glass. Its step scatters from glass to glass by 0.6 to 1.2 V, depending on the layer, so only the mean of many is a prediction. A state's shares are as the DFT code divides it among the atoms, and another division would give other shares.", "zero_of_the_shifts": "The blank only adds HfO₂ to HfO₂, which should shift nothing, yet its vacuum step lies 0.26 ± 0.05 V from that of the stack with no layer, for an unknown cause. So the zero of these shifts is unsure by about that much, and those from the blank were mostly more negative than the measured ones.", "threshold_shift_of_all_cells_V": {"mean": -0.717, "standard_error": 0.08, "cells": 128, "mean_from_the_stack_with_no_layer": -0.452}, "r2SCAN": {"vacuum_step_hafnia_less_silica_eV": -1.647, "slab_gap_eV": 4.013, "highest_filled_state_shares": {"Si": 0.04, "O": 0.94, "Hf": 0.0, "Mg": 0.01, "Sr": 0.01}, "lowest_empty_state_shares": {"Si": 0.0, "O": 0.4, "Hf": 0.6, "Mg": 0.0, "Sr": 0.0}, "threshold_shift_V": 0.399, "largest_force_left_eV_per_angstrom": 0.557, "dopants": {"Mg": {"effective_coordination_number": 3.66, "oxygen_bond_angstrom": 2.026, "share_of_its_oxygens_on_Si": 0.67, "share_of_its_oxygens_on_Hf": 0.33}, "Sr": {"effective_coordination_number": 5.61, "oxygen_bond_angstrom": 2.574, "share_of_its_oxygens_on_Si": 0.73, "share_of_its_oxygens_on_Hf": 0.5}}, "Si_O_Si_bridges": 38, "oxygens_on_one_Si": 20, "O_O_bonds": 0}, "structure_from_the_learned_potentials": {"cell_angstrom": [10.5, 10.5, 29.0], "elements": "Si O O O O O O Si O Si O O Si O Si Si O O O O O O O Si O Si Si Si O Si O O Si O Si O O O Si Si O O O O O O Si Si O O O O O O Si Si O O O O O Si Si O O O O Si O Si O Si Hf O O Hf O O Hf Hf Hf O O Hf O O Hf O O O O O O Hf Hf O O Hf O O O O O O O O Hf O O Hf O O Hf Hf O O Hf O O O O O O Hf O Hf O O O Hf O O O Hf Hf Hf Hf O O O O O Hf Hf O Mg O O O Sr Sr Mg Mg Sr O O O Sr Mg O", "tags": "1110101010101110100110010101011000111110100101100001110011010011010000012111122211122211212122121112111211122212212212112221211112122121212122221111111111111111", "positions_angstrom": [[5.809, 1.118, 14.498], [3.53, 1.628, 9.484], [9.624, 10.11, 11.859], [4.388, 4.452, 6.345], [2.068, 7.332, 12.233], [7.135, 4.186, 6.278], [4.916, 9.537, 10.753], [8.097, 5.47, 6.654], [5.937, 2.523, 13.77], [2.338, 1.19, 6.089], [6.037, 1.534, 10.072], [5.652, 2.505, 7.722], [5.062, 7.056, 15.163], [7.817, 5.825, 10.524], [9.234, 8.93, 12.815], [0.326, 8.301, 8.714], [6.282, 5.939, 15.016], [5.387, 7.601, 8.323], [7.51, 8.94, 7.256], [8.06, 4.27, 16.113], [2.149, 8.074, 14.893], [2.685, 3.723, 8.057], [7.8, 0.941, 7.847], [0.884, 3.422, 13.504], [9.202, 10.196, 5.701], [4.589, 2.089, 10.584], [0.176, 9.542, 6.032], [2.882, 7.976, 13.479], [9.549, 5.746, 5.953], [4.572, 10.167, 12.206], [4.066, 6.52, 16.34], [5.148, 8.707, 6.061], [6.307, 1.23, 8.494], [0.181, 9.492, 7.646], [2.378, 7.141, 10.611], [4.062, 1.213, 11.905], [9.389, 8.036, 9.498], [1.88, 5.719, 10.194], [7.477, 4.722, 9.36], [5.132, 10.328, 6.317], [6.823, 5.668, 17.71], [1.743, 5.409, 6.117], [5.978, 4.854, 8.559], [0.298, 4.165, 14.822], [0.517, 6.892, 7.924], [4.281, 3.572, 11.113], [5.302, 8.12, 9.922], [0.481, 6.482, 6.35], [0.49, 7.967, 5.564], [2.345, 2.781, 5.632], [3.814, 0.568, 5.772], [4.012, 7.265, 10.421], [1.56, 8.404, 9.809], [9.045, 7.472, 12.001], [2.765, 4.144, 6.487], [6.256, 7.944, 6.992], [8.097, 3.359, 9.894], [4.542, 1.093, 15.534], [8.501, 5.274, 8.229], [6.86, 8.108, 10.413], [6.557, 0.323, 5.654], [7.849, 10.387, 6.585], [6.511, 4.835, 16.218], [10.323, 8.65, 14.006], [1.267, 0.123, 5.46], [1.186, 2.611, 9.985], [5.297, 0.058, 7.943], [2.272, 2.344, 8.803], [1.971, 1.234, 7.673], [5.749, 4.013, 7.168], [7.004, 6.656, 6.374], [8.313, 7.38, 10.538], [9.999, 2.139, 23.105], [10.362, 3.542, 18.679], [1.918, 5.698, 17.767], [0.822, 5.43, 19.351], [9.355, 10.179, 16.382], [3.601, 3.887, 23.532], [2.159, 7.386, 22.01], [4.75, 5.636, 23.098], [0.694, 9.262, 15.774], [7.255, 3.946, 19.804], [7.235, 0.215, 19.883], [9.997, 5.638, 23.114], [5.999, 5.637, 21.513], [6.041, 0.386, 23.479], [1.254, 2.129, 19.312], [8.613, 7.534, 16.204], [8.849, 7.389, 23.54], [1.869, 0.234, 16.017], [8.853, 0.395, 23.54], [2.115, 0.288, 19.882], [8.85, 3.886, 23.535], [4.748, 9.133, 23.104], [0.79, 9.272, 19.43], [0.749, 9.131, 21.528], [7.838, 8.912, 13.635], [8.462, 3.975, 18.21], [1.974, 3.912, 19.98], [0.792, 3.889, 23.478], [7.088, 7.387, 19.852], [4.543, 7.277, 19.255], [7.037, 9.207, 17.775], [3.277, 9.135, 21.716], [9.413, 8.785, 18.984], [9.446, 5.866, 18.662], [5.619, 9.381, 19.25], [8.528, 2.139, 21.716], [0.793, 0.388, 23.478], [7.414, 7.388, 22.006], [0.495, 1.855, 13.543], [3.601, 7.386, 23.53], [10.0, 9.137, 23.115], [5.663, 5.589, 19.487], [8.527, 9.14, 21.729], [3.273, 5.636, 21.715], [7.542, 9.184, 15.525], [0.756, 2.137, 21.522], [8.201, 2.072, 17.731], [5.624, 10.388, 13.383], [0.747, 5.641, 21.526], [3.28, 2.135, 21.721], [6.042, 3.893, 23.478], [3.553, 0.599, 17.125], [3.602, 0.384, 23.534], [8.515, 0.218, 18.316], [7.142, 0.688, 15.316], [2.495, 2.189, 17.781], [4.602, 4.066, 19.286], [7.415, 0.389, 22.012], [1.753, 7.389, 19.819], [8.526, 5.639, 21.725], [6.041, 7.383, 23.474], [8.24, 7.387, 18.183], [7.412, 3.889, 22.006], [3.059, 7.391, 17.88], [4.748, 2.136, 23.111], [1.298, 8.537, 17.58], [6.002, 2.143, 21.528], [3.969, 9.22, 17.792], [0.791, 7.388, 23.488], [6.002, 9.132, 21.521], [2.163, 3.886, 22.006], [2.164, 0.385, 22.007], [3.224, 9.479, 12.839], [4.342, 3.157, 13.036], [0.291, 4.091, 12.117], [4.27, 7.142, 13.736], [2.525, 3.683, 13.347], [1.25, 0.429, 11.756], [9.32, 6.075, 14.298], [9.903, 3.447, 10.513], [5.557, 2.408, 19.596], [2.937, 4.127, 16.25], [4.931, 0.743, 18.78], [5.706, 8.452, 15.552], [10.326, 0.654, 19.008], [9.174, 2.075, 15.267], [2.223, 4.201, 11.244], [5.312, 3.85, 16.392]]}, "structure_after_r2SCAN": {"cell_angstrom": [10.5, 10.5, 29.0], "elements": "Si O O O O O O Si O Si O O Si O Si Si O O O O O O O Si O Si Si Si O Si O O Si O Si O O O Si Si O O O O O O Si Si O O O O O O Si Si O O O O O Si Si O O O O Si O Si O Si Hf O O Hf O O Hf Hf Hf O O Hf O O Hf O O O O O O Hf Hf O O Hf O O O O O O O O Hf O O Hf O O Hf Hf O O Hf O O O O O O Hf O Hf O O O Hf O O O Hf Hf Hf Hf O O O O O Hf Hf O Mg O O O Sr Sr Mg Mg Sr O O O Sr Mg O", "tags": "1110101010101110100110010101011000111110100101100001110011010011010000012111122211122211212122121112111211122212212212112221211112122121212122221111111111111111", "positions_angstrom": [[5.791, 1.046, 14.171], [3.572, 1.756, 9.523], [9.762, 10.23, 11.029], [4.388, 4.452, 6.345], [1.892, 7.17, 12.041], [7.135, 4.186, 6.278], [4.76, 9.521, 10.584], [8.097, 5.47, 6.654], [6.338, 2.286, 13.331], [2.338, 1.19, 6.089], [6.066, 1.505, 10.083], [5.652, 2.505, 7.722], [5.06, 7.012, 14.713], [7.759, 5.933, 10.518], [9.406, 9.359, 12.275], [0.326, 8.301, 8.714], [6.382, 6.078, 14.391], [5.387, 7.601, 8.323], [7.51, 8.94, 7.256], [8.022, 4.198, 15.426], [1.888, 7.779, 14.639], [2.685, 3.723, 8.057], [7.8, 0.941, 7.847], [0.942, 3.428, 13.362], [9.202, 10.196, 5.701], [4.651, 2.082, 10.676], [0.176, 9.542, 6.032], [2.719, 7.819, 13.256], [9.549, 5.746, 5.953], [4.486, 10.067, 12.075], [4.188, 6.496, 15.984], [5.148, 8.707, 6.061], [6.307, 1.23, 8.494], [0.181, 9.492, 7.646], [2.37, 7.028, 10.453], [4.01, 1.112, 11.869], [9.367, 7.991, 9.431], [1.965, 5.585, 10.017], [7.479, 4.767, 9.383], [5.132, 10.328, 6.317], [6.755, 5.572, 17.015], [1.743, 5.409, 6.117], [5.978, 4.854, 8.559], [0.476, 4.11, 14.753], [0.517, 6.892, 7.924], [4.474, 3.554, 11.28], [5.246, 8.103, 9.878], [0.481, 6.482, 6.35], [0.49, 7.967, 5.564], [2.345, 2.781, 5.632], [3.814, 0.568, 5.772], [4.01, 7.186, 10.411], [1.612, 8.348, 9.729], [8.924, 7.78, 11.952], [2.765, 4.144, 6.487], [6.256, 7.944, 6.992], [8.113, 3.451, 10.017], [4.395, 1.388, 14.946], [8.501, 5.274, 8.229], [6.795, 8.207, 10.385], [6.557, 0.323, 5.654], [7.849, 10.387, 6.585], [6.532, 4.855, 15.455], [10.705, 9.195, 13.263], [1.267, 0.123, 5.46], [1.213, 2.613, 9.999], [5.297, 0.058, 7.943], [2.272, 2.344, 8.803], [1.971, 1.234, 7.673], [5.749, 4.013, 7.168], [7.004, 6.656, 6.374], [8.246, 7.483, 10.483], [9.911, 2.098, 22.494], [10.254, 3.531, 18.179], [1.806, 5.763, 17.187], [0.736, 5.404, 18.759], [9.306, 10.224, 15.828], [3.513, 3.847, 22.921], [2.07, 7.345, 21.399], [4.661, 5.595, 22.487], [0.61, 9.359, 15.246], [7.198, 3.952, 19.19], [7.149, 0.17, 19.273], [9.909, 5.597, 22.503], [5.911, 5.596, 20.902], [5.953, 0.345, 22.868], [1.13, 2.096, 18.74], [8.688, 7.622, 15.531], [8.761, 7.348, 22.93], [1.94, 0.166, 15.398], [8.764, 0.354, 22.929], [2.016, 0.258, 19.292], [8.762, 3.846, 22.924], [4.659, 9.092, 22.493], [0.661, 9.269, 18.863], [0.66, 9.09, 20.918], [8.22, 9.901, 13.234], [8.402, 3.975, 17.572], [1.929, 3.883, 19.354], [0.704, 3.849, 22.867], [7.048, 7.286, 19.206], [4.464, 7.279, 18.721], [6.984, 9.117, 17.172], [3.188, 9.094, 21.105], [9.316, 8.751, 18.362], [9.409, 5.857, 17.97], [5.558, 9.331, 18.63], [8.44, 2.098, 21.105], [0.704, 0.347, 22.867], [7.326, 7.347, 21.396], [0.338, 1.942, 13.141], [3.512, 7.345, 22.92], [9.911, 9.096, 22.504], [5.607, 5.581, 18.837], [8.439, 9.099, 21.118], [3.185, 5.596, 21.104], [7.499, 9.2, 14.937], [0.667, 2.096, 20.912], [8.091, 2.093, 17.17], [5.639, 10.226, 13.173], [0.659, 5.6, 20.916], [3.191, 2.094, 21.111], [5.953, 3.852, 22.868], [3.527, 0.602, 16.547], [3.513, 0.343, 22.924], [8.404, 0.225, 17.686], [6.854, 0.588, 15.297], [2.4, 2.084, 17.238], [4.627, 4.031, 18.38], [7.327, 0.348, 21.401], [1.67, 7.37, 19.239], [8.438, 5.598, 21.114], [5.952, 7.342, 22.863], [8.197, 7.372, 17.533], [7.324, 3.848, 21.396], [2.968, 7.423, 17.343], [4.659, 2.095, 22.5], [1.292, 8.658, 17.067], [5.913, 2.102, 20.917], [3.975, 9.201, 17.158], [0.703, 7.348, 22.877], [5.914, 9.091, 20.91], [2.075, 3.845, 21.395], [2.076, 0.344, 21.397], [3.183, 9.324, 12.738], [4.678, 3.432, 13.314], [0.316, 4.323, 12.1], [4.09, 6.945, 13.417], [2.592, 3.6, 13.214], [1.396, 0.452, 11.598], [9.855, 6.066, 13.806], [9.983, 3.486, 10.504], [5.567, 2.388, 18.956], [2.888, 4.096, 15.927], [4.882, 0.72, 18.193], [5.676, 8.442, 14.956], [10.176, 0.639, 18.492], [8.804, 1.974, 14.458], [2.44, 4.188, 11.212], [5.218, 3.999, 15.201]]}, "run_times": ["melt and quench of 2 cells with the learned potential PET-MAD, 64 runs (160 atoms): 1,977 to 6,755 s each on 4 vCPUs (AMD EPYC, Intel Xeon).", "r²SCAN relaxation, 128 runs (160 atoms): 87 to 1,146 s each on 16 vCPUs (AMD EPYC, Intel Xeon).", "HSE06 single point, 4 runs (160 atoms): 406 to 487 s each on 16 vCPUs (AMD EPYC)."]}